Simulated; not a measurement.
{"formula": "AuSn4", "space_group": "Ccce", "property": "phonon-limited electrical resistivity", "method": {"name": "Harmonic phonons and their coupling to the electrons by linear response in r²SCAN, without spin–orbit coupling, and then the Boltzmann equation, whose result our own script scales to the converged plasma energy", "program": "dft", "known_error": "In our tests it gave 0.35 to 1.6 times the measured resistivities of 37 compounds, and typically 0.85 times."}, "notes": ["The mesh of phonons stands for a supercell 13 Å wide. The electrons' smearing of 0.4 eV, with which the phonons were calculated, can hide a weak charge-density wave. For the sums over the Fermi surface, the phonons and their coupling were interpolated onto a much denser mesh.", "The resistivity that is given without an axis is the inverse of the conductivity's mean over directions, the mean free path is a mean too, and the plasma energy a root mean square.", "Spin–orbit coupling is left out, which may matter with Au.", "In our tests on 20 superconductors, λ in r²SCAN was typically 1.5 times the value inferred from experiment.", "The remaining notes are on the crystal's structure and ground state.", "r²SCAN puts grey tin, the reference for Sn, about 0.1 eV per atom too far below white tin, the metal (against the real difference in Mehl et al., arXiv:2010.07168). So a metal's formation energy can be about 0.1 eV too high for each Sn atom, as our fit to measured intermetallics also finds, with a wide scatter. That changes its energy above the hull only where elemental Sn is a competing phase."], "structure": {"origin_choice": 2, "cell": {"a": 6.577, "b": 11.853, "c": 6.538}, "sites": [["Au", "4a", 0, 0.25, 0.25], ["Sn", "16i", 0.1647, 0.1194, 0.5852]], "relaxed_in": "r²SCAN", "starting_structure": "a measured one from the Crystallography Open Database"}, "values": {"resistivity_300K_microohm_cm": 32, "resistivity_by_axis_300K_microohm_cm": {"a": 30, "b": 33, "c": 33}, "resistivity_rise_300K_percent_per_K": 0.34, "resistivity_77K_microohm_cm": 7.3, "resistivity_of_8nm_wire_along_best_of_three_axes_300K_microohm_cm": 45, "current_weighted_mean_free_path_300K_nm": 5.1, "drude_lifetime_300K_fs": 5.0, "electronic_thermal_conductivity_by_wiedemann_franz_300K_W_per_m_K": 23, "plasma_energy_eV": 5.5, "plasma_energy_by_axis_eV": {"a": 5.7, "b": 5.4, "c": 5.4}, "root_mean_square_fermi_speed_1e6_m_per_s": 0.82, "states_of_both_spins_at_fermi_level_per_eV_per_atom": 0.44, "electron_phonon_coupling_lambda": 0.84, "transport_electron_phonon_coupling": 0.83, "phonon_energy_below_which_half_of_the_transport_coupling_lies_meV": 6.4, "phonon_energy_below_which_half_of_the_resistivity_at_77K_lies_meV": 5.9}, "ground_state": {"method": "r²SCAN", "program": "dft", "energy_above_hull_meV_per_atom": 85, "magnetic_order": "none"}, "notes_on_the_results": {"notes": ["In μΩ cm, the resistivity is 1207 times the transport coupling, λ_tr, over the square of the plasma energy in eV, times 0.99 for how fully 300 K excites the phonons, and times 0.99 for the rest: the current favours the states that scatter least, and the bands change within kT of the Fermi level. The rise with temperature and the value at 77 K are by Ziman's formula, which at 77 K lay 10 to 80% above the full Boltzmann equation in our tests.", "The wire is a square one along a, the best of three directions at right angles, whose walls scatter every electron diffusely. Wires in other directions may differ: in our two tests on cubic metals, they gave up to 7% more in NiAl, and about twice as much in ReO₃.", "The mean free path isn't scaled to the converged plasma energy, and its convergence with the mesh for the Fermi surface wasn't checked. With an eighth of the points on the mesh for the Fermi surface, the resistivity comes out 3% lower, and changes by up to 4% along single directions, and the wire's differs by 6%. The full mesh's density of states is within 3% of the converged one. There were 2 runs, in which the phonons' mesh, the k-points and the Fermi surface's mesh stood for supercells of the following widths. At 12, 35 and 92 Å, the softest phonons depended much on their interpolation, and λ was 0.86. The run at 13, 39 and 105 Å gave this result. At q = (0.5, 0.5, 0) and q = (0.5, 0.5, 0.5) in the reciprocal axes of the cell that is given, where a distortion would double the primitive cell, the phonons are merely interpolated, so an instability there could be missed.", "The remaining notes are on the crystal's structure and ground state.", "The crystal's relaxation began in space group Aea2 with 10 atoms in the primitive cell, and ended within 0.03 Å of the higher symmetry of space group Ccce."]}, "run_times": {"this_property": ["r²SCAN single point, 2 runs (10 atoms): 8 s (36 k-points) and 22 s (360 k-points) on 4 vCPUs (AMD EPYC).", "r²SCAN relaxation, 2 runs (10 atoms, 5 steps): 12 s (144 k-points) and 46 s (360 k-points) on 16 vCPUs (AMD EPYC).", "r²SCAN DFPT electron–phonon coupling with its ground state, Boltzmann resistivity and Eliashberg equations, 2 runs (10 atoms): 96 min (162 k-points, 6-point q-mesh, 3,072-point fine k- and q-mesh) and 4.1 h (216 k-points, 8-point q-mesh, 4,096-point fine k- and q-mesh) on 60 vCPUs (Intel Xeon).", "Together these used 340 vCPU-hours."]}}